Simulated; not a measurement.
{"material": "amorphous Ti₆₂Nb₂₄La₁₄ oxide", "nominal_atomic_percent": {"La": 4.59, "Nb": 7.87, "O": 67.21, "Ti": 20.33}, "how_its_cells_were_made": "The learned potential PET-MAD-S 1.6 cooled 6 melts of about 99 atoms (starting temperature 3000 to 4000 K) at 67 to 88 K/ps, with its pressure corrected to DFT's, to 45% of their starting temperature, and then to 300 K in a few ps. VASP, in r²SCAN+rVV10 without spin, then relaxed each glass's atoms and volume at 0 K. Springs kept the hot anions from pairing. So fast a quench leaves more disorder than a real glass has, and the composition may really crystallise or unmix.", "cell": "Number 6 of 6. One cell's values scatter about the glass's.", "atoms_in_the_cell": {"La": 5, "Nb": 9, "O": 70, "Ti": 20}, "structure": {"method": "A learned potential's quench, last relaxed in r²SCAN+rVV10 by our DFT code.", "cubic_cell_side_angstrom": 10.832, "positions_angstrom": {"La": [[8.07, 8.11, 7.51], [1.05, 7.49, 6.69], [2.49, 4.36, 8.85], [6.23, 2.02, 3.37], [10.65, 0.42, 8.25]], "Nb": [[8.15, 5.31, 2.29], [1.27, 2.08, 0.3], [5.19, 10.06, 6.21], [7.94, 2.09, 0.27], [4.25, 5.03, 0.96], [8.49, 3.27, 6.35], [3.28, 4.88, 4.52], [10.02, 7.64, 10.65], [8.69, 0.02, 5.11]], "O": [[2.56, 2.38, 5.08], [5.07, 8.97, 7.74], [4.55, 8.87, 4.95], [4.78, 10.47, 2.28], [2.3, 4.26, 0.78], [9.9, 10.61, 3.71], [9.93, 4.82, 2.77], [1.75, 4.3, 3.5], [7.35, 10.54, 3.52], [5.63, 0.86, 7.37], [10.16, 4.02, 5.53], [3.13, 1.5, 1.41], [2.89, 7.2, 8.18], [8.29, 6.54, 3.73], [2.6, 9.98, 0.24], [3.84, 5.92, 2.56], [1.0, 9.54, 2.36], [6.45, 7.52, 9.5], [8.85, 1.11, 1.56], [6.12, 6.81, 6.98], [8.91, 6.33, 9.39], [7.13, 4.1, 3.14], [6.53, 2.16, 9.5], [4.67, 5.18, 7.91], [6.86, 4.81, 9.23], [1.47, 9.24, 5.06], [9.62, 9.79, 6.4], [10.66, 5.6, 0.21], [8.43, 3.86, 0.49], [6.59, 3.32, 7.04], [7.76, 4.94, 5.69], [0.22, 3.22, 10.1], [0.15, 6.99, 4.43], [5.15, 0.96, 5.02], [4.06, 2.76, 7.93], [4.62, 3.52, 10.43], [3.23, 0.24, 6.43], [7.08, 9.84, 5.92], [1.16, 6.7, 2.12], [1.07, 2.73, 7.65], [0.83, 2.46, 2.14], [9.16, 3.64, 8.05], [4.86, 0.17, 9.97], [8.79, 1.23, 9.63], [1.48, 9.55, 8.3], [7.26, 10.03, 8.8], [0.37, 1.17, 5.79], [8.27, 1.96, 4.82], [2.69, 6.8, 4.64], [0.29, 0.49, 0.25], [5.06, 5.95, 4.75], [3.16, 8.47, 2.72], [6.2, 5.41, 1.04], [9.74, 8.73, 9.2], [1.06, 7.78, 10.45], [2.66, 1.93, 9.87], [6.13, 1.83, 1.04], [8.38, 6.78, 0.91], [6.76, 9.56, 0.58], [4.64, 3.74, 5.5], [4.01, 6.03, 10.32], [2.14, 4.72, 6.14], [9.61, 6.7, 6.47], [9.58, 9.04, 1.12], [0.45, 5.48, 8.39], [4.23, 8.4, 9.96], [4.06, 3.41, 2.98], [8.57, 1.22, 7.03], [5.95, 7.86, 2.78], [2.39, 0.54, 3.5]], "Ti": [[4.22, 1.99, 6.3], [5.65, 3.6, 8.69], [2.48, 2.44, 3.06], [2.37, 8.78, 9.67], [6.34, 9.57, 2.34], [5.94, 5.18, 6.22], [1.41, 8.02, 3.43], [1.82, 0.17, 5.23], [9.59, 5.89, 4.87], [4.41, 1.65, 10.83], [7.2, 6.13, 10.39], [4.68, 7.09, 8.45], [0.75, 5.05, 1.76], [4.46, 7.48, 3.72], [10.04, 4.74, 9.35], [7.23, 0.9, 8.29], [1.0, 3.14, 5.99], [5.79, 9.43, 9.9], [10.21, 10.53, 1.83], [2.91, 10.19, 1.99]]}}, "density": {"method": "The volume that VASP's r²SCAN+rVV10 gave after the learned potential's quench.", "known_error": "It was 4% from the measured density (root mean square) in 45 oxide glasses and dense films.", "g_per_cm3": 4.71}, "thermal_conductivity": {"method": "Calculated by the harmonic theory of Allen and Feldman, in r²SCAN+rVV10 without spin, by our plane-wave PAW DFT code. That relaxed the cell's atoms again at its volume, to 0.003 eV/Å, and found its force constants by perturbation theory, at 500 eV and Γ. They were interpolated to 4×4×4 wavevectors, with the long-ranged forces of the Born charges. A mode's diffusivity sums its couplings to the others by the heat flux, and we gave that sum's delta function a Gaussian's standard deviation of 1.1 meV, which is four spacings of the lower half of the modes. The modes have Bose–Einstein statistics, and the structure is frozen at every temperature. Anharmonicity, the long free paths of sound waves, any electrons' heat and a film's interfaces are left out.", "known_error": "It usually reads low, and it failed its check on films. For about 55 bulk oxide glasses at room temperature, it gave a median 0.8 of the measured value, and 0.65 to 1.1 for eight in ten. About a quarter of those were measured as diffusivities, which we multiplied by our own heat capacities. For 19 oxide and nitride films the median was 0.8 too, but that range was 0.5 to 1.6, and it predicted the changes between one laboratory's films no better than assuming none. In–Zn and In–Ga–Zn oxides read 0.45 to 0.75, and no oxide of Hf or Zr could be checked. Other temperatures are nearly unchecked, and the cold values can be much lower still, as Si₃N₄'s was at 100 K.", "at_300_k_w_per_m_k": 1.01, "along_x_y_and_z_at_300_k_w_per_m_k": [1.01, 1.03, 0.982], "by_temperature_w_per_m_k": {"100 K": 0.473, "150 K": 0.679, "200 K": 0.827, "250 K": 0.933, "300 K": 1.01, "400 K": 1.1, "500 K": 1.16, "600 K": 1.19}}, "dielectric_response": {"method": "Perturbation theory in r²SCAN+rVV10 by our DFT code, on a shifted 2×2×2 mesh, with the ions' part from the harmonic modes at Γ. One soft mode can dominate that part in a cell.", "known_error": "These weren't themselves checked against measurements. In 356 oxide cells both constants were a median 2% above those of a method in VASP, whose static constant erred by about 25% against measured oxides. That one was 1.6 to 1.8 times too high for five of nine films with much La or Zr, and only 0.4 to 0.6 of the four highest measured constants, those of Nb₂O₅, SrTa₂O₆, LaLuO₃ and a bismuth borate.", "electronic_dielectric_constant": 5.29, "static_dielectric_constant": 37.4, "mean_born_charges_e": {"La": 4.65, "Nb": 6.19, "O": -2.63, "Ti": 5.26}}, "run_times": ["r²SCAN+rVV10 relaxation, perturbation theory with a field and Allen–Feldman sums in our DFT code (104 atoms): 573 s on 16 vCPUs (AMD EPYC)."]}